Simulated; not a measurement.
{"formula": "Na4BaSi2Se6", "space_group": "C2", "property": "relaxed structure and formation energy", "method": {"name": "r²SCAN+rVV10", "program": "dft"}, "notes": ["A learned potential took the relaxation's first steps, and DFT finished it. No distortion of lower symmetry was looked for, except any that an order of spins or orbitals brings, so the crystal may be unstable against one.", "The hull is built from a list of measured and predicted phases of these elements, in the same method. Most of those were relaxed by a learned potential and then loosely by DFT, which in a few left the potential's cell as it was.", "A label such as Na1 counts that element's sites, in the structure's order.", "The formation energy is relative to bcc Na, bcc Ba, diamond Si and trigonal Se.", "Our list of phases has no other structure of this formula, so none was compared.", "The gap in r²SCAN+rVV10 is typically 20 to 30% too narrow, by our tests."], "structure": {"cell": {"a": 7.19, "b": 12.398, "c": 7.962, "beta": 107.83}, "sites": [["Na", "2a", 0, 0, 0], ["Na", "2a", 0, 0.3192, 0], ["Na", "2a", 0, 0.6563, 0], ["Na", "2b", 0, 0.4909, 0.5], ["Ba", "2b", 0, 0.1584, 0.5], ["Si", "4c", 0.0506, 0.8259, 0.6555], ["Se", "4c", 0.2176, 0.836, 0.2498], ["Se", "4c", 0.2196, 0.6691, 0.752], ["Se", "4c", 0.2502, 0.9712, 0.7544]], "relaxed_in": "r²SCAN+rVV10", "before_relaxation": {"source": "a calculated one from the Open Quantum Materials Database", "space_group": "C2", "cell": {"a": 7.264, "b": 12.526, "c": 8.05, "beta": 107.77}, "sites": [["Na", "2a", 0, 0, 0], ["Na", "2a", 0, 0.3237, 0], ["Na", "2a", 0, 0.6609, 0], ["Na", "2b", 0, 0.4946, 0.5], ["Ba", "2b", 0, 0.1616, 0.5], ["Si", "4c", 0.0506, 0.8288, 0.655], ["Se", "4c", 0.2174, 0.8387, 0.2514], ["Se", "4c", 0.2199, 0.673, 0.7526], ["Se", "4c", 0.2483, 0.9741, 0.7536]]}}, "values": {"formation_energy_eV_per_atom": -1.268, "energy_above_hull_meV_per_atom": 0, "cohesive_energy_eV_per_atom": 3.78, "band_gap_eV": 3.04, "gap_is_direct": false, "least_direct_gap_eV": 3.09, "density_g_per_cm3": 3.73, "volume_Å3_per_atom": 25.99, "magnetic_order": "none", "dimensions_of_bonding": 3, "is_polar": true, "nearest_neighbours_Å": {"Si–Se": 2.28, "Na–Se": 2.89, "Ba–Se": 3.23}, "neighbours": {"Na1, Na2 and Na3": "6 Se at 2.89 to 3.26 Å [NaSe₆ octahedron, uneven bonds, angles 77 to 103°]", "Na4": "6 Se (2 at 3.05, 2 at 3.08 and 2 at 3.10 Å) [NaSe₆ octahedron, angles 85 to 102°]", "Ba": "6 Se (2 at 3.23, 2 at 3.24 and 2 at 3.25 Å) [BaSe₆ octahedron, angles 88 to 95°]", "Si": "3 Se (1 at 2.28, 1 at 2.29 and 1 at 2.30 Å) and 1 Si at 2.36 Å [SiSe₃, with angles of 110 and 111°]", "Se1, Se2 and Se3": "1 Si at 2.28 to 2.30 Å, 4 Na at 2.89 to 3.26 Å and 1 Ba at 3.23 to 3.25 Å"}, "shortest_distances_of_other_pairs_Å": {"Na–Si": 3.54, "Na–Na": 3.96}, "lowest_mixture_of_other_formulas": [{"formula": "Na4Si2Se5", "space_group": "P-1", "share_of_atoms": 0.846, "formation_energy_eV_per_atom": -1.047, "structure_is_by_analogy": true}, {"formula": "BaSe", "space_group": "Fm-3m", "share_of_atoms": 0.154, "formation_energy_eV_per_atom": -2.395, "structure_is_from": "the Materials Project"}], "energy_above_that_mixture_meV_per_atom": -13}, "notes_on_the_results": {"notes": ["Through their 6 Se, Na1 to Na3 each share edges with 8 Na, 2 Ba and 2 Si, and corners with 2 Na (Na–Se–Na 169 to 170°), 2 Ba and 2 Si. Through its 6 Se, Na4 shares edges with 6 Na and 3 Ba, and corners with 6 Na (Na–Se–Na 169 to 170°) and 6 Si. Through its 6 Se, Ba shares edges with 9 Na, and corners with 6 Na and 6 Si. Through its 3 Se, Si shares edges with 3 Na, and corners with 6 Na and 3 Ba.", "The relaxed crystal is itself among the listed phases, one from OQMD.", "No moments survive from a start with parallel spins.", "The band gap is indirect, from the zone-boundary point k = (0, 1, 0.5) to a point near k = (0.32, 1, −0.43). The least direct gap lies at a point near k = (0.68, 0, −0.48). Here k is in the reciprocal axes of the conventional cell."], "on_the_method": {"known_error": "On compounds with a large volume per atom in our tests, it missed measured formation enthalpies by 0.06 eV per atom and volumes by 1.7% on average. Its competing phases and elements may have used any of our builds. Put on one zero, their energies agreed within 0.13 meV per atom in nine of ten, but about one magnetic run in fifty ended in another state."}}, "run_times": {"relaxation_and_ground_state": ["The learned potential PET-MAD, first guess at the structure, which DFT may not use (13 atoms): 10 s on 4 vCPUs (AMD EPYC).", "r²SCAN+rVV10 single point (13 atoms, 30 k-points, spin-polarised): 26 s on 4 vCPUs (Intel Xeon).", "r²SCAN+rVV10 single point (13 atoms, 108 k-points): 8 s on 16 vCPUs (AMD EPYC).", "r²SCAN+rVV10 relaxation (13 atoms, 30 k-points, 5 steps): 8 s on 16 vCPUs (Intel Xeon).", "r²SCAN+rVV10 single point with band energies, 2 runs (13 atoms, 30 k-points): 9 s (bands at 27 k-points) and 23 s (bands at 70 k-points) on 16 vCPUs.", "r²SCAN+rVV10 single point with band energies (13 atoms, 30 k-points, bands at 22 k-points): 28 s on 4 vCPUs (Intel Xeon).", "Together these used 17 vCPU-minutes."]}}